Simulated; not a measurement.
{"formula": "SrSi7N10", "space_group": "Pc", "property": "point defect", "of": {"defect": "interstitial N"}, "method": {"name": "r²SCAN supercell at one k-point, searched from several starting structures in PBEsol, relaxed in VASP, given its energies by single points in our DFT code, corrected for its size, and set against HSE06's band edges", "program": "VASP 6.6.1 for the supercells' structures, with our DFT code for their energies, our DFT code for the band edges and the permittivity, and pydefect 0.10.1 for the correction", "known_error": "This sort of defect wasn't checked systematically, but donors' levels deeper than 0.1 eV were 0.4 eV from measured ones on average, and anion vacancies' 0.6 eV; formation energies were 0.5 eV off for Schottky and Frenkel pairs, nearly all in halides, and a like calculation of neutral oxygen vacancies was 0.8 eV off. All those tests but the oxygen vacancies' had VASP's energies for the supercells, and not our DFT code's. The cells weren't relaxed again in our DFT code, which would usually change the energies only slightly. A capture's relaxation and emission peak are more sensitive to that."}, "notes": ["Charges from +3 to −3 were calculated, in a supercell of 72 atoms whose images lie 9.6 Å apart. There, at one mean-value k-point, away from Γ, VASP relaxed 24 defect structures with PBEsol, and then, with r²SCAN, the best at each charge that the defect held. A relaxation stops, often at its first step in the second functional, once it is predicted to gain under 4 meV more in the first or 8 meV in the second, and that gain is counted. One that runs out of steps may have up to 50 meV left. The size correction (after Kumagai and Oba) uses a static permittivity of 9 to 25 by axis.", "The remaining notes are on the crystal's structure and ground state.", "The gap in r²SCAN is typically 20 to 30% too narrow, by our tests."], "caution": "Some of these results are doubtful; see the notes after them.", "structure": {"cell": {"a": 6.835, "b": 6.729, "c": 9.61, "beta": 106.11}, "sites": [["Sr", "2a", 0.005, 0.0507, 0.0054], ["Si", "2a", 0.1015, 0.3761, 0.3556], ["Si", "2a", 0.2852, 0.3654, 0.6721], ["Si", "2a", 0.4121, 0.0258, 0.3372], ["Si", "2a", 0.467, 0.3708, 0.9773], ["Si", "2a", 0.5972, 0.0267, 0.649], ["Si", "2a", 0.6548, 0.3805, 0.2811], ["Si", "2a", 0.8419, 0.395, 0.5913], ["N", "2a", 0.0635, 0.3821, 0.532], ["N", "2a", 0.2037, 0.156, 0.3335], ["N", "2a", 0.2471, 0.416, 0.8405], ["N", "2a", 0.3827, 0.1317, 0.6879], ["N", "2a", 0.4524, 0.4619, 0.1411], ["N", "2a", 0.5043, 0.1175, 0.9931], ["N", "2a", 0.6319, 0.1298, 0.3006], ["N", "2a", 0.6644, 0.4986, 0.4406], ["N", "2a", 0.7952, 0.1659, 0.6437], ["N", "2a", 0.872, 0.422, 0.2263]], "relaxed_in": "r²SCAN", "starting_structure": "a calculated one from the Materials Project"}, "values": {"host_band_gap_eV": 5.32, "stable_charges": [2, 1, 0, -1, -3], "transition_levels": [{"charges": "+2/+1", "above_valence_band_eV": 1.23, "below_conduction_band_eV": 4.1}, {"charges": "+1/0", "above_valence_band_eV": 1.64, "below_conduction_band_eV": 3.68}, {"charges": "0/-1", "above_valence_band_eV": 2.85, "below_conduction_band_eV": 2.48}, {"charges": "-1/-3", "above_valence_band_eV": 3.57, "below_conduction_band_eV": 1.75}], "formation_energy_with_fermi_level_at_valence_band_top_eV": {"+3": 1.43, "+2": 1.24, "+1": 2.46, "0": 4.1, "-1": 6.95, "-2": 10.82, "-3": 14.1}, "formation_energy_with_fermi_level_in_mid_gap_eV": 4.1, "growth_for_these_energies": {"favours_the_defect": "most", "chemical_potentials_from_elements_at_0_K_eV": {"N": -1.03}, "in_equilibrium_with": ["the phases into which the crystal would decompose, in its place", "N₂ gas at 1000 K and 1 bar"]}, "opposite_growth": {"chemical_potentials_from_elements_at_0_K_eV": {"N": -2.15}, "in_equilibrium_with": ["the phases into which the crystal would decompose, in its place", "solid Si₃N₄ from the Materials Project", "solid Sr₂Si₅N₈ from the Materials Project", "solid SrSi₆N₈ from the Materials Project"], "adds_to_formation_energy_eV": 1.12}, "unpaired_electrons": {"+2": 1, "+1": 0, "0": 1, "-1": 0, "-3": 0}, "capture_of_a_carrier": {"charge_before": -1, "captures": "hole", "zero_phonon_line_eV": 2.85, "relaxation_energy_eV": 1.44, "mean_phonon_energy_meV": 77, "huang_rhys_factor": null, "classical_barrier_to_nonradiative_capture_eV": 0.34, "emission_peak_if_radiative_eV": 1.4, "emission_width_at_300_K_eV": 0.82}}, "ground_state": {"method": "r²SCAN", "program": "our DFT code", "energy_above_hull_meV_per_atom": 16, "magnetic_order": "none"}, "notes_on_the_results": {"notes": ["Aligned by the mean electrostatic potential, HSE06's valence-band top lies 0.64 eV below r²SCAN's, and its conduction-band bottom 0.11 eV above r²SCAN's, whose gap is 4.57 eV with the supercell's settings. Unless it is said below, a deep level stays put while those edges move, so its depth changes by that edge's shift.", "The formation energies and levels are from single points in our DFT code with r²SCAN, at the same k-point, on the structures that VASP relaxed: the perfect cell's and the defect's at charges of +3, +2, +1, 0, −1, −2 and −3. The elements' energies are our DFT code's too, as the chemical potentials are. The structures, the spins, the orbitals that decide which states count and the relaxation that follows a capture are VASP's. So are r²SCAN's own gap and band edges above, and the energy by which the perfect crystal traps a carrier, which therefore compares only roughly with the energies here.", "The level (−1/−3) takes more than one electron at once (negative U), and there the charge −2 lies 0.30 eV higher.", "At a charge of −3, it has 3 Si at 1.75 to 1.94 Å, and one Si atom has moved 1.0 Å towards it. At a charge of −1, it has 1 N at 1.51 Å and 1 Si at 1.65 Å, and one N atom has moved 0.9 Å away from it. At a charge of 0, with one unpaired electron and 72% of the atoms' spin on one N, it has 1 N at 1.43 Å. At a charge of +1, it has 1 N at 1.28 Å. At a charge of +2, with one unpaired electron and 74% of the atoms' spin on one N, it has 1 N at 1.20 Å, and one Sr atom has moved 0.9 Å away from it.", "These energies put the crystal 16 meV per atom above its competing phases of other formulas, which is within the functional's error, so it is taken as level with them, which narrows the chemical potentials' range or fixes them. From its element at 0 K, whatever else that would form, it costs 1.03 eV less.", "At a charge of −1 the defect can capture a hole from the valence-band top, which frees 2.85 eV. The atoms then move, by 11.3 amu^½ Å in mass-weighted distance, and give 1.44 eV to phonons, so the emission peaks at 1.40 eV. Of that relaxation, 0.37 eV is the correction for the cell's size, mostly for the ions' polarisation beyond it. The motion and its forces are only those within the cell. By the forces that set off that motion, the phonons' mean energy is 77 meV, and so the Huang–Rhys factor is 19. That makes the band 0.78 eV wide at half its height in the cold, and 0.82 eV at 300 K. The two states' parabolas cross 0.34 eV up, which is the classical barrier to capture without light. Any error in HSE06's gap passes into these energies. Stiff modes rule the phonons' mean energy, and far softer ones the atoms' motion, so that Huang–Rhys factor can't be trusted. The hole is taken from its band's edge, though by this method it first traps itself in this crystal, by 0.60 eV, which would lower the zero-phonon line by as much. In our tests in GaN, this method's emission peaks were 0.15 to 0.9 eV too low.", "N₂ is taken as no richer than at 1000 K and 1 bar, and all else is at 0 K. With the Fermi level less than 0.62 eV below the conduction-band bottom its energy is below zero, so it would form until it had pushed the Fermi level back.", "The size correction reaches 1.6 eV, so the energy at a charge of +3 is less sure. Each charge's spin was chosen at a k-point that splits degenerate levels, and in PBEsol unless another came close there, so a higher one may be the true one. Only its likeliest places were calculated, so a lower one may have been missed. Only the nearest neighbours are listed, so longer bonds may be left out. HSE06 often makes so wide a gap too narrow, by a few tenths of an eV or, in the widest, by over 2 eV, so levels may lie further from one edge or both than is given, and one just inside the true gap may be missed. The edges' error also passes into the formation energies of charged states, and of those with a shallow or localised carrier."]}, "run_times": {"this_property": ["Our DFT code, r²SCAN single point (36 atoms, 24 k-points): 22 s on 4 vCPUs (AMD EPYC).", "Our DFT code, HSE06 single point with band energies (36 atoms, 12 k-points, bands at 1 k-point): 1.8 min on 16 vCPUs (AMD EPYC).", "Our DFT code, r²SCAN single point with band energies (36 atoms, 48 k-points, bands at 4 k-points): 13 s on 16 vCPUs (AMD EPYC).", "Our DFT code, r²SCAN DFPT Γ-point phonons, permittivity and Born charges with their ground state (36 atoms, 24 k-points, further k-points of its own for the field's response): 1.7 min on 16 vCPUs (AMD EPYC).", "pydefect, finite-size charge corrections, 29 runs: 2 to 3 s each on 4 vCPUs (AMD EPYC), summing to 77 s.", "Our DFT code, r²SCAN single point, 8 runs (1 k-point): from 25 s (73 atoms, charged cell) to 1.8 min (73 atoms, spin-polarised, charged cell) on 4 vCPUs (Intel Xeon), summing to 7.1 min.", "Its runs, timed or not, include those on the perfect crystal, and any on an element, but not those behind its hull of competing phases."]}}